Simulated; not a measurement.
{"formula": "TiV6W", "space_group": "Amm2", "property": "plasma frequency and Fermi velocity", "method": {"name": "r²SCAN", "program": "The DFT code and BoltzTraP2 26.3.1", "known_error": "In our tests on 28 metals, its plasma frequencies missed the measured ones by 13% in the median and were mostly too high, most of all in the magnets Fe and FeSn, at 1.7 and 2.6 times the measured."}, "notes": ["BoltzTraP2 interpolated the bands from 1056 irreducible k-points. The sums over the Fermi surface are at 300 K, without spin–orbit coupling. The plasma frequency is Drude's, unscreened. All electrons are taken to have one mean free path λ, which isn't calculated. Correlations that make electrons heavier are left out.", "These are the figures of the magnetic order that is given, and can change much with that order.", "The remaining notes are on the crystal's structure and ground state.", "r²SCAN can give a metal moments that are too large, or that the real one lacks, and can choose the wrong order."], "structure": {"cell": {"a": 4.324, "b": 8.617, "c": 6.141}, "sites": [["Ti", "2a", 0, 0, 0], ["V", "2a", 0, 0, 0.5036], ["V", "2b", 0.5, 0, 0.2582], ["V", "4d", 0, 0.2457, 0.2535], ["V", "4e", 0.5, 0.2477, 1.0016], ["W", "2b", 0.5, 0, 0.7432]], "relaxed_in": "r²SCAN", "starting_structure": "a calculated one from the Alexandria database"}, "values": {"plasma_frequency_eV": 3.73, "rms_fermi_velocity_1e5_m_per_s": 2.5, "resistivity_times_mean_free_path_1e-16_ohm_m2": 9.77, "lowest_plasma_frequency_eV": 2.91, "highest_plasma_frequency_eV": 4.78, "resistivity_times_mean_free_path_along_best_axis_1e-16_ohm_m2": 6.42, "resistivity_times_mean_free_path_along_worst_axis_1e-16_ohm_m2": 15.0}, "ground_state": {"method": "r²SCAN", "program": "dft", "energy_above_hull_meV_per_atom": 35, "magnetic_order": "antiferromagnetic"}, "notes_on_the_results": {"notes": ["The plasma frequency is 4.78 eV along c, 3.21 along a and 2.91 along b, with a root mean square of 3.73. On their own k-mesh, these sums have 1.22 states per eV and atom at the Fermi level.", "The resistivity times λ is 6.42 × 10⁻¹⁶ Ω m² along c, 11.8 along a and 15.0 along b, with a harmonic mean of 9.77."]}, "run_times": {"this_property": ["r²SCAN single point with band energies, 9 runs (16 atoms, 384 k-points, spin-polarised): from 53 s (bands at 69 k-points) to 3.0 min (bands at 352 k-points) on 16 vCPUs, summing to 18 min.", "BoltzTraP2, band interpolation and Boltzmann transport, 4 runs (16 atoms, 36 bands): from 7 s (69 irreducible k-points) to 13 s (1,056 irreducible k-points) on 4 vCPUs, summing to 35 s.", "Together these used 4.8 vCPU-hours."]}}